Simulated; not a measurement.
{"material": "amorphous SiO₂/largely crystalline HfO₂ with an oxide layer of 75% Ac and 25% Sr", "family": "dipole layers between amorphous silica and largely crystalline hafnia", "design": {"dopant": "Ac", "codopant": "Sr", "share": 25}, "added_cations_1e14_per_cm2": {"Ac": 5.44, "Sr": 1.81}, "method": "Learned potentials made this structure. NEP89 quenched the two films, and PET-MAD relaxed them, and then, with every mass set to 25 u, melted the middle of the stack at 5000 K, held it at 3200 K for 4.5 ps, cooled it to 1400 K in 9 ps and then to 100 K, and relaxed it. r²SCAN at 500 eV (PAW, Γ point, dipole correction) then relaxed it for up to 12 steps, towards 0.12 eV/Å. Atoms tagged 0 stayed where the potentials put them, and those tagged 2 moved as one body. The undoped stacks' and crystalline oxides' values were calculated beforehand in the DFT code, with the same PAW files. A threshold shift is the vacuum step of a blank, which is the same stack with a layer of HfO₂, less this stack's.", "check_against_measurements": "This method missed its check: for six elements, differences between mean shifts were 0.32 V off, where 0.25 was allowed and predicting no change gives 0.44. That supports a large change's direction, and not its size. The other quantities are unchecked. No measured shift was compared for Ac. Measured with Sr alone, in other stacks: the most negative of five caps of unknown dose (Kirsch et al., Applied Physics Letters, 2008), whose shifts were 0.25 to 0.6 V in size (Sivasubramani et al., VLSI Symposium 2007).", "limits": "There is no silicon channel, gate metal or fixed charge, and the layer was put at the interface by hand. The potentials have no explicit long-range electrostatics. PET-MAD's energies favour large dipoles more than r²SCAN's do, so it probably exaggerates differences between layers. The slab's free faces can set its gap. The melt's height is fixed by an assumed volume for each oxide, which the added thickness mostly repeats.", "note": "This is one small glass. Its step scatters from glass to glass by 0.6 to 1.2 V, depending on the layer, so only the mean of many is a prediction. A state's shares are as the DFT code divides it among the atoms, and another division would give other shares.", "zero_of_the_shifts": "The blank only adds HfO₂ to HfO₂, which should shift nothing, yet its vacuum step lies 0.26 ± 0.05 V from that of the stack with no layer, for an unknown cause. So the zero of these shifts is unsure by about that much, and those from the blank were mostly more negative than the measured ones.", "threshold_shift_of_all_cells_V": {"mean": -0.721, "standard_error": 0.079, "cells": 128, "mean_from_the_stack_with_no_layer": -0.456}, "r2SCAN": {"vacuum_step_hafnia_less_silica_eV": -1.289, "slab_gap_eV": 4.004, "highest_filled_state_shares": {"O": 0.94, "Si": 0.05, "Hf": 0.0, "Sr": 0.01, "Ac": 0.0}, "lowest_empty_state_shares": {"O": 0.45, "Si": 0.01, "Hf": 0.46, "Sr": 0.03, "Ac": 0.05}, "threshold_shift_V": -0.255, "largest_force_left_eV_per_angstrom": 0.238, "dopants": {"Ac": {"effective_coordination_number": 6.05, "oxygen_bond_angstrom": 2.555, "share_of_its_oxygens_on_Si": 0.62, "share_of_its_oxygens_on_Hf": 0.41}, "Sr": {"effective_coordination_number": 4.29, "oxygen_bond_angstrom": 2.515, "share_of_its_oxygens_on_Si": 0.6, "share_of_its_oxygens_on_Hf": 0.3}}, "Si_O_Si_bridges": 41, "oxygens_on_one_Si": 14, "O_O_bonds": 0}, "structure_from_the_learned_potentials": {"cell_angstrom": [10.5, 10.5, 30.0], "elements": "O Si Si Si O O O Si O O O O O O O Si O O Si Si O O Si O O Si O O Si O Si O Si O Si O O O Si O O O O O Si Si O O O Si O O O O Si O O Si O O O O O Si O Si O Si Si Si O O O O O Hf O Hf O O Hf Hf Hf Hf Hf O O O Hf O O O O Hf O Hf O O O O O O O O O O O O O Hf O Hf Hf O Hf Hf O O O O Hf Hf O O O Hf O O Hf O Hf Hf Hf O O O Hf O O O O Hf O O O Sr Ac O O O Ac Sr O O Ac Ac O O O Ac Ac O O", "tags": "1110101001101010110001001000111010000111111011110110101010000101001110101111211111112121212222212212122212221221222111112111222111222211221221211111111111111111111", "positions_angstrom": [[10.262, 5.432, 18.808], [7.544, 8.378, 10.337], [4.058, 6.848, 13.924], [6.634, 8.382, 7.596], [7.569, 1.926, 12.203], [3.826, 2.789, 8.911], [1.031, 2.755, 15.461], [9.465, 2.589, 8.363], [0.504, 2.255, 7.9], [10.451, 6.173, 10.79], [1.216, 8.068, 16.613], [0.215, 10.23, 7.857], [8.502, 7.284, 17.174], [9.564, 5.928, 6.176], [6.096, 0.065, 13.308], [0.152, 10.073, 6.222], [0.862, 1.791, 12.58], [7.25, 4.392, 11.285], [8.408, 1.641, 5.927], [4.251, 2.934, 7.371], [5.741, 6.997, 7.598], [5.223, 2.422, 13.61], [5.97, 5.375, 7.518], [7.142, 5.053, 6.455], [6.797, 8.688, 11.736], [5.689, 0.572, 6.189], [8.088, 7.968, 7.052], [10.138, 7.206, 8.487], [1.283, 2.181, 11.112], [5.154, 8.091, 13.859], [6.659, 5.54, 10.324], [8.391, 1.663, 7.561], [4.189, 2.694, 10.492], [6.766, 9.087, 9.038], [2.854, 0.858, 6.234], [1.548, 0.157, 5.562], [4.211, 0.313, 5.519], [2.918, 2.142, 11.319], [10.455, 7.704, 10.011], [1.165, 8.508, 10.584], [7.686, 6.761, 10.173], [2.714, 0.831, 15.038], [5.276, 6.366, 10.595], [4.683, 4.481, 7.072], [1.241, 7.23, 15.212], [6.472, 8.958, 13.316], [4.348, 4.147, 11.243], [8.962, 2.519, 9.961], [3.076, 2.492, 6.309], [8.352, 3.119, 11.38], [3.562, 6.519, 12.436], [6.43, 4.784, 8.954], [9.141, 8.677, 10.524], [9.149, 4.119, 7.967], [1.19, 5.105, 10.986], [2.651, 0.53, 7.845], [7.607, 8.482, 14.355], [9.586, 7.378, 6.953], [9.504, 0.503, 5.528], [8.792, 3.213, 5.528], [6.974, 1.133, 5.338], [5.353, 1.689, 11.004], [6.045, 9.573, 6.683], [6.014, 1.54, 12.52], [5.433, 1.809, 7.225], [8.686, 4.574, 6.473], [1.043, 0.94, 10.079], [1.22, 1.139, 15.619], [3.892, 5.721, 11.093], [1.196, 0.878, 8.478], [0.961, 3.602, 10.373], [10.424, 8.464, 6.056], [8.45, 2.645, 20.874], [4.881, 2.712, 20.963], [1.402, 2.678, 20.956], [8.43, 6.654, 19.113], [10.164, 1.288, 22.847], [3.205, 4.046, 20.485], [4.964, 10.419, 20.554], [6.598, 7.618, 19.231], [4.787, 1.42, 19.168], [10.18, 4.073, 20.542], [10.275, 9.22, 20.581], [6.57, 9.088, 20.565], [6.664, 5.067, 24.235], [8.454, 5.231, 20.712], [4.915, 9.019, 24.6], [7.173, 5.144, 18.495], [4.915, 7.651, 23.129], [3.027, 5.476, 18.872], [3.159, 3.817, 22.65], [6.663, 6.535, 22.841], [10.167, 3.816, 22.652], [10.163, 5.066, 24.238], [3.161, 1.288, 22.844], [8.422, 1.568, 19.007], [4.911, 3.77, 24.6], [1.416, 9.016, 24.601], [5.028, 5.173, 20.374], [10.162, 6.536, 22.845], [1.432, 10.466, 20.824], [1.416, 3.769, 24.612], [1.413, 0.958, 24.662], [8.413, 0.962, 24.661], [4.63, 5.53, 14.623], [8.41, 6.214, 24.659], [6.67, 3.814, 22.652], [4.914, 0.96, 24.654], [4.76, 7.907, 20.943], [4.914, 2.401, 23.128], [6.671, 9.064, 22.646], [1.376, 1.354, 19.287], [1.413, 7.65, 23.127], [1.412, 6.212, 24.659], [8.414, 7.653, 23.127], [1.389, 6.619, 19.345], [7.442, 10.393, 19.404], [10.275, 7.985, 19.02], [0.24, 7.881, 14.116], [3.0, 8.038, 19.012], [10.164, 10.313, 24.232], [3.158, 9.356, 20.573], [1.407, 7.911, 20.996], [0.778, 5.68, 15.356], [3.165, 6.536, 22.845], [6.666, 10.316, 24.231], [10.166, 9.065, 22.645], [6.553, 2.546, 18.962], [6.73, 4.053, 20.368], [4.851, 7.412, 17.199], [1.413, 2.403, 23.136], [8.416, 2.405, 23.134], [3.163, 10.312, 24.231], [8.419, 3.77, 24.611], [3.122, 2.652, 19.0], [10.267, 2.778, 18.93], [3.162, 5.065, 24.236], [6.667, 1.287, 22.842], [3.06, 0.134, 18.948], [4.915, 6.213, 24.662], [8.417, 9.019, 24.602], [4.666, 6.784, 19.088], [3.163, 9.064, 22.644], [5.109, 0.726, 17.312], [1.191, 0.735, 17.224], [0.434, 9.841, 12.506], [9.555, 5.788, 13.322], [1.404, 5.223, 20.799], [2.53, 5.703, 10.227], [8.514, 1.688, 17.031], [6.66, 6.47, 15.933], [6.443, 1.947, 15.799], [2.813, 7.515, 14.746], [8.264, 4.817, 15.162], [3.449, 9.474, 16.734], [9.66, 9.388, 16.745], [1.418, 4.914, 12.574], [9.451, 3.742, 12.324], [0.088, 0.198, 14.958], [9.902, 4.02, 16.68], [2.8, 3.207, 13.797], [8.468, 8.136, 20.944], [10.016, 0.214, 19.235]]}, "structure_after_r2SCAN": {"cell_angstrom": [10.5, 10.5, 30.0], "elements": "O Si Si Si O O O Si O O O O O O O Si O O Si Si O O Si O O Si O O Si O Si O Si O Si O O O Si O O O O O Si Si O O O Si O O O O Si O O Si O O O O O Si O Si O Si Si Si O O O O O Hf O Hf O O Hf Hf Hf Hf Hf O O O Hf O O O O Hf O Hf O O O O O O O O O O O O O Hf O Hf Hf O Hf Hf O O O O Hf Hf O O O Hf O O Hf O Hf Hf Hf O O O Hf O O O O Hf O O O Sr Ac O O O Ac Sr O O Ac Ac O O O Ac Ac O O", "tags": "1110101001101010110001001000111010000111111011110110101010000101001110101111211111112121212222212212122212221221222111112111222111222211221221211111111111111111111", "positions_angstrom": [[10.239, 5.919, 18.566], [7.597, 8.392, 10.304], [3.989, 7.044, 13.774], [6.634, 8.382, 7.596], [7.648, 1.99, 12.212], [3.826, 2.789, 8.911], [1.053, 2.971, 15.362], [9.465, 2.589, 8.363], [0.504, 2.255, 7.9], [10.508, 6.214, 10.704], [1.329, 7.911, 16.711], [0.215, 10.23, 7.857], [8.563, 7.35, 16.886], [9.564, 5.928, 6.176], [5.976, 0.152, 13.065], [0.152, 10.073, 6.222], [0.849, 1.904, 12.508], [7.282, 4.429, 11.277], [8.408, 1.641, 5.927], [4.251, 2.934, 7.371], [5.741, 6.997, 7.598], [5.33, 2.597, 13.531], [5.97, 5.375, 7.518], [7.142, 5.053, 6.455], [6.914, 8.672, 11.733], [5.689, 0.572, 6.189], [8.088, 7.968, 7.052], [10.138, 7.206, 8.487], [1.346, 2.255, 11.069], [5.21, 8.164, 13.732], [6.699, 5.565, 10.307], [8.391, 1.663, 7.561], [4.207, 2.788, 10.486], [6.766, 9.087, 9.038], [2.854, 0.858, 6.234], [1.548, 0.157, 5.562], [4.211, 0.313, 5.519], [2.974, 2.182, 11.322], [10.5, 7.758, 9.975], [1.22, 8.554, 10.529], [7.736, 6.774, 10.117], [2.65, 1.009, 14.831], [5.34, 6.42, 10.583], [4.683, 4.481, 7.072], [1.316, 7.36, 15.182], [6.477, 9.121, 13.233], [4.299, 4.26, 11.219], [8.982, 2.522, 9.948], [3.076, 2.492, 6.309], [8.408, 3.169, 11.361], [3.52, 6.754, 12.268], [6.43, 4.784, 8.954], [9.187, 8.712, 10.464], [9.149, 4.119, 7.967], [1.265, 5.154, 10.828], [2.651, 0.53, 7.845], [7.58, 8.83, 14.366], [9.586, 7.378, 6.953], [9.504, 0.503, 5.528], [8.792, 3.213, 5.528], [6.974, 1.133, 5.338], [5.454, 1.868, 10.923], [6.045, 9.573, 6.683], [6.064, 1.674, 12.447], [5.433, 1.809, 7.225], [8.686, 4.574, 6.473], [1.096, 0.97, 10.073], [1.172, 1.355, 15.444], [3.895, 5.843, 11.003], [1.196, 0.878, 8.478], [1.059, 3.643, 10.239], [10.424, 8.464, 6.056], [8.444, 3.164, 20.608], [4.946, 3.18, 20.666], [1.414, 3.152, 20.678], [8.394, 7.169, 18.867], [10.176, 1.8, 22.544], [3.175, 4.544, 20.164], [4.934, 10.917, 20.355], [6.679, 8.391, 18.78], [4.883, 1.881, 18.892], [10.224, 4.584, 20.23], [10.302, 9.683, 20.283], [6.567, 9.656, 20.279], [6.676, 5.579, 23.933], [8.403, 5.705, 20.328], [4.928, 9.531, 24.297], [6.638, 5.92, 18.402], [4.928, 8.163, 22.827], [3.119, 5.95, 18.563], [3.172, 4.328, 22.347], [6.676, 7.046, 22.538], [10.18, 4.328, 22.35], [10.176, 5.577, 23.936], [3.174, 1.799, 22.542], [8.44, 2.106, 18.757], [4.923, 4.282, 24.298], [1.429, 9.527, 24.299], [4.927, 5.677, 20.33], [10.175, 7.047, 22.543], [1.477, 10.915, 20.5], [1.428, 4.281, 24.31], [1.425, 1.47, 24.36], [8.426, 1.474, 24.358], [4.463, 5.687, 14.476], [8.422, 6.725, 24.356], [6.683, 4.326, 22.35], [4.927, 1.472, 24.352], [4.869, 8.383, 20.652], [4.927, 2.913, 22.826], [6.684, 9.576, 22.344], [1.416, 1.782, 18.997], [1.425, 8.162, 22.824], [1.425, 6.724, 24.357], [8.427, 8.164, 22.825], [1.455, 7.146, 18.871], [7.212, 11.135, 19.186], [10.17, 8.492, 18.703], [0.161, 8.13, 14.326], [3.123, 8.51, 18.72], [10.176, 10.824, 23.93], [3.199, 9.805, 20.256], [1.42, 8.371, 20.64], [0.999, 5.785, 15.037], [3.178, 7.048, 22.542], [6.678, 10.828, 23.929], [10.178, 9.577, 22.343], [6.579, 3.211, 18.589], [6.628, 4.561, 20.128], [4.866, 7.757, 16.898], [1.425, 2.915, 22.833], [8.428, 2.917, 22.831], [3.175, 10.824, 23.929], [8.431, 4.282, 24.308], [3.157, 3.107, 18.714], [10.34, 3.26, 18.667], [3.175, 5.576, 23.934], [6.68, 1.798, 22.539], [3.153, 0.624, 18.669], [4.928, 6.724, 24.36], [8.43, 9.531, 24.3], [4.863, 7.163, 18.819], [3.175, 9.576, 22.342], [5.18, 1.259, 17.019], [1.154, 0.893, 17.036], [0.671, 9.976, 12.497], [9.663, 5.892, 13.173], [1.44, 5.71, 20.416], [2.582, 5.795, 10.059], [8.601, 2.219, 16.803], [6.613, 6.72, 15.681], [6.608, 2.722, 15.658], [2.778, 7.831, 14.544], [8.157, 4.935, 14.968], [3.599, 9.899, 16.519], [9.568, 9.524, 16.314], [1.523, 4.997, 12.404], [9.54, 3.846, 12.213], [0.037, 0.456, 14.736], [9.978, 4.406, 16.487], [2.892, 3.453, 13.781], [8.454, 8.645, 20.66], [9.931, 0.748, 19.123]]}, "run_times": ["melt and quench of 2 cells with the learned potential PET-MAD, 64 runs (163 atoms): 2,123 to 6,211 s each on 4 vCPUs (AMD EPYC, Intel Xeon).", "r²SCAN relaxation, 128 runs (163 atoms): 343 to 2,501 s each on 16 vCPUs (AMD EPYC, Intel Xeon).", "HSE06 single point, 4 runs (163 atoms): 776 to 2,224 s each on 16 vCPUs (AMD EPYC, Intel Xeon)."]}